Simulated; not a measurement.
{"formula": "KV4O10", "space_group": "Cm", "property": "relaxed structure and formation energy", "method": {"name": "r²SCAN+U (U = 1 eV on V)", "program": "dft", "known_error": "On oxides and halides with a U in our tests, it missed measured formation enthalpies by 0.03 eV per atom and volumes by 1% on average. Its competing phases and elements may have used any of our builds. Put on one zero, their energies agreed within 0.13 meV per atom in nine of ten, but about one magnetic run in fifty ended in another state."}, "notes": ["A learned potential took the relaxation's first steps, and DFT finished it. No distortion of lower symmetry was looked for, except any that an order of spins or orbitals brings, so the crystal may be unstable against one.", "The hull is built from a list of measured and predicted phases of these elements, in the same method. Most of those were relaxed by a learned potential and then loosely by DFT, which in a few left the potential's cell as it was.", "The energies of the metals with a U, and of O₂, F₂ and Cl₂, each have a shift that is fitted to measured formation enthalpies.", "The states at the Fermi level are averaged over about 0.1 eV.", "A label such as V1 counts that element's sites, in the structure's order.", "The formation energy is relative to bcc K, V's fitted energy and O₂'s fitted energy.", "r²SCAN+U can choose the wrong magnetic order, or give one to a crystal that really has none.", "A U can give moments to a compound with one d electron that really has none, as it does the metal SrVO₃, and VO₂, whose ions really pair."], "caution": "Some of these results are doubtful; see the notes after them.", "values": {"formation_energy_eV_per_atom": -2.38, "energy_above_hull_meV_per_atom": 7, "band_gap_eV": 0.0, "states_at_fermi_level_per_eV_per_atom": 0.15, "unenhanced_sommerfeld_coefficient_mJ_per_K2_per_mol_of_atoms": 0.35, "density_g_per_cm3": 3.28, "volume_Å3_per_atom": 13.58, "magnetic_order": "antiferromagnetic", "kind_of_order_is_decided_in_this_method": false, "net_moment_μB_per_formula_unit": 0.0, "dimensions_of_bonding": 3, "is_polar": true, "nearest_neighbours_Å": {"V–O": 1.58, "K–O": 2.74}, "neighbours": {"K": "7 O (2 at 2.74 and 5 at 2.80 Å)", "V1 and V4": "6 O (1 at 1.58 to 1.60, 4 at 1.83 to 1.98 and 1 at 2.65 to 2.67 Å) [VO₅ square pyramid]", "V2 and V3": "6 O (5 at 1.60 to 2.06 and 1 at 2.42 to 2.46 Å) [VO₆ octahedron, uneven bonds, angles 74 to 108°]", "O1 and O10": "3 V at 1.89 to 1.98 Å", "O2 and O9": "4 V (3 at 1.90 to 2.06 and 1 at 2.65 to 2.67 Å)", "O3": "1 V at 1.58 Å and 1 K at 2.80 Å", "O4 and O7": "3 V (2 at 1.77 to 1.85 and 1 at 2.42 to 2.46 Å, the nearest two 140 to 142° apart)", "O5, O6 and O8": "1 V at 1.60 Å and 2 K at 2.74 to 2.80 Å"}, "shortest_distances_of_other_pairs_Å": {"V–V": 2.98, "K–K": 3.65, "K–V": 3.97}, "lowest_mixture_of_other_formulas": [{"formula": "KV3O8", "space_group": "P2_1/m", "share_of_atoms": 0.622, "formation_energy_eV_per_atom": -2.369, "structure_is_from": "the Materials Project"}, {"formula": "V6O13", "space_group": "C2/m", "share_of_atoms": 0.281, "formation_energy_eV_per_atom": -2.405, "structure_is_from": "the Materials Project"}, {"formula": "K2V3O8", "space_group": "P4bm", "share_of_atoms": 0.096, "formation_energy_eV_per_atom": -2.456, "structure_is_from": "the Materials Project"}], "energy_above_that_mixture_meV_per_atom": 7}, "measured": ["Measured on KV4O10 (Cmcm): volume 13.26 Å³/atom (diffraction)."], "structure": {"cell": {"a": 11.527, "b": 3.654, "c": 9.676, "beta": 91.74}, "sites": [["K", "2a", 0, 0, 0], ["V", "2a", 0.1723, 0, 0.3634], ["V", "2a", 0.3466, 0, 0.6793], ["V", "2a", 0.4685, 0, 0.3671], ["V", "2a", 0.6419, 0, 0.682], ["O", "2a", 0.0037, 0, 0.397], ["O", "2a", 0.1702, 0, 0.6391], ["O", "2a", 0.1804, 0, 0.2006], ["O", "2a", 0.3236, 0, 0.4255], ["O", "2a", 0.3677, 0, 0.8433], ["O", "2a", 0.4535, 0, 0.2023], ["O", "2a", 0.4891, 0, 0.617], ["O", "2a", 0.6257, 0, 0.8452], ["O", "2a", 0.644, 0, 0.4078], ["O", "2a", 0.81, 0, 0.6511]], "relaxed_in": "r²SCAN+U (U = 1 eV on V)", "before_relaxation": {"source": "a calculated one from the Alexandria database", "space_group": "Cm", "cell": {"a": 11.741, "b": 3.721, "c": 9.838, "beta": 91.79}, "sites": [["K", "2a", 0, 0, 0], ["V", "2a", 0.1715, 0, 0.3649], ["V", "2a", 0.3457, 0, 0.6788], ["V", "2a", 0.4683, 0, 0.3689], ["V", "2a", 0.6416, 0, 0.683], ["O", "2a", 0.0031, 0, 0.3968], ["O", "2a", 0.1703, 0, 0.6391], ["O", "2a", 0.1796, 0, 0.2008], ["O", "2a", 0.3221, 0, 0.4254], ["O", "2a", 0.3679, 0, 0.8438], ["O", "2a", 0.4526, 0, 0.2028], ["O", "2a", 0.4871, 0, 0.6154], ["O", "2a", 0.6229, 0, 0.8472], ["O", "2a", 0.6424, 0, 0.4072], ["O", "2a", 0.8089, 0, 0.6533]]}}, "notes_on_the_results": {"notes": ["Through their 6 O, V1 and V4 each share edges with 5 V, and corners with 3 V (V–O–V 140 to 147°). Through their 6 O, V2 and V3 each share edges with 4 V, and corners with 3 V (V–O–V 140 to 150°). That count leaves out K.", "The strongest bonds, judged by their lengths, form a three-dimensional network, which would be layers without the V–O bonds of 2.42 Å or more.", "Another structure of this formula, a measured one (COD 9007812) in space group Cmcm, lies 4 meV per atom below the crystal, which counts as a tie, and its volume is about 2% smaller.", "The magnetic order is undecided, since the lowest states are too close to rank with confidence.", "Occupations of the d shells' natural orbitals, out of 1 for each spin, with U = 1 eV on V: V1, majority 0.46, 0.39, 0.32, 0.31 × 2 and minority 0.37, 0.31, 0.30 × 2, 0.16; V2, majority 0.40, 0.39, 0.33, 0.32, 0.29 and minority 0.38, 0.32, 0.30, 0.29, 0.19; V3, majority 0.41, 0.39, 0.33, 0.32, 0.29 and minority 0.37, 0.32, 0.30, 0.29, 0.19; V4, majority 0.56, 0.39, 0.32, 0.30 × 2 and minority 0.36, 0.30, 0.28 × 2, 0.14.", "The electrons with a U may settle in several states, and this is the lowest that a search found in this cell.", "Its Fermi level lies about 0.4 eV above a gap of about 1.8 eV, with 2 electrons between them for every 30 atoms, and about 0.4 eV below a gap of about 0.4 eV, with 2 holes between them for every 30 atoms.", "The crystal comes out as a metal with its U, which suits insulators: a U favours moments, and an order of charges or orbitals that would open a gap can be missed."]}, "run_times": {"relaxation_and_ground_state": ["The learned potential PET-OMat, first guess at the structure, which DFT may not use (15 atoms): 13 s on 4 vCPUs (AMD EPYC).", "r²SCAN+U single point, 5 runs: from 19 s (15 atoms, 96 k-points, light settings) to 49 s (30 atoms, 12 k-points, spin-polarised, light settings) on 4 vCPUs (Intel Xeon), summing to 3.2 min.", "r²SCAN+U single point, 37 runs (spin-polarised): from 11 s (30 atoms, 48 k-points, light settings) to 4.6 min (30 atoms, 270 k-points) on 16 vCPUs, summing to 22 min.", "r²SCAN+U search for the lowest filling of the orbitals, 2 runs (spin-polarised, light settings): 79 s (30 atoms, 6 k-points) and 2.0 min (15 atoms, 15 k-points) on 4 vCPUs (Intel Xeon).", "r²SCAN+U relaxation, 2 runs (15 atoms, 192 k-points, spin-polarised, 8 steps): 83 s to 2.3 min each on 16 vCPUs (Intel Xeon).", "r²SCAN+U single point with band energies (30 atoms, 270 k-points, bands at 178 k-points, spin-polarised): 5.9 min on 16 vCPUs (Intel Xeon).", "Together these used 8.7 vCPU-hours."]}}